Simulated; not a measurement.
{"formula": "AlN", "space_group": "P6_3mc", "property": "orbital make-up of the electronic states", "method": {"name": "r²SCAN, with Löwdin's projections of the states", "program": "our DFT code", "known_error": "In our tests on 61 crystals, our DFT code and VASP agreed within 0.05 eV on a centre and 1 point on a share nine times in ten, but another choice of orbitals often changes a share by 10 to 60% of itself, and typically moves a centre by 0.1 eV, or by 0.3 for an early metal's d and 0.7 for a metal's p."}, "notes": ["Our DFT code projects the states on free atoms' orbitals, made orthogonal by Löwdin's method, and our own script averages over energy, so counts and shares are approximate.", "A shell's centre is the mean energy of the middle 80% of its filled states, over all its element's atoms, and its marks are the means around their 10% and 90% points. Its count includes its share of the bonds, so a formally empty shell has one too.", "What a shell has below the lowest energy that is counted, as in the 2s bands of N, O and F, is left out, so its count can be short.", "Energies are from the valence-band top, and states are counted down to −12 eV. A shell may have gaps between its marks, so its centre is a mean and needn't be a level. Weight in a distant band can pull a mark far out, and the centre too.", "The shares of the highest filled and the lowest empty state are means over any states that are degenerate with them. Those within 0.3 eV can differ, since a flatter band nearby can outweigh that state.", "The rest of the states lies in shells that aren't named, such as most elements' outer s, or in no orbital, as between the atoms.", "The remaining notes are on the crystal's structure and ground state.", "A crystal with this formula and space group has been made, but this one began from another, predicted structure, and needn't have the same arrangement of atoms.", "The gap in r²SCAN is typically 20 to 30% too narrow, by our tests."], "structure": {"cell": {"a": 3.097, "c": 10.034}, "sites": [["Al", "2a", 0, 0, 0], ["Al", "2b", "1/3", "2/3", 0.2489], ["N", "2a", 0, 0, 0.3105], ["N", "2b", "1/3", "2/3", 0.0605]], "relaxed_in": "r²SCAN", "starting_structure": "a calculated one from the Open Quantum Materials Database"}, "values": {"filled_shells": {"Al 3p": {"electrons_per_atom": 0.8, "centre_eV": -2.85, "lower_mark_eV": -5.1, "upper_mark_eV": -0.9}, "N 2p": {"electrons_per_atom": 4.6, "centre_eV": -2.19, "lower_mark_eV": -4.8, "upper_mark_eV": -0.6}}, "shares_within_0.3_eV_of_the_valence_band_top_percent": {"N 2p": 95, "Al 3p": 3, "the rest": 3}, "shares_within_0.3_eV_of_the_conduction_band_bottom_percent": {"Al 3p": 63, "N 2p": 5, "the rest": 32}, "shares_of_the_highest_filled_state_percent": {"N 2p": 96, "Al 3p": 1, "the rest": 3}, "shares_of_the_lowest_empty_state_percent": {"Al 3p": 65, "N 2p": 3, "the rest": 32}}, "ground_state": {"method": "r²SCAN", "program": "our DFT code", "energy_above_hull_meV_per_atom": 13, "magnetic_order": "none"}, "notes_on_the_results": {"notes": ["The remaining notes are on the crystal's structure and ground state.", "The crystal lies 13 meV per atom above another structure of this formula, a measured one (COD 9008860) in space group P6_3mc too but with its atoms arranged differently."]}, "run_times": {"this_property": ["Our DFT code, r²SCAN single point with density of states (8 atoms, 243 k-points, 2,646-point k-mesh for the density of states): 15 s on 4 vCPUs (AMD EPYC)."]}}